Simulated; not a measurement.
{"formula": "CaP", "space_group": "P-62m", "property": "vacancy", "of": {"defect": "Ca vacancy", "site": ["Ca", "3g", 0.6428, 0, 0.5], "charge": 0}, "method": {"name": "r²SCAN supercell, relaxed in a fixed cell", "program": "dft", "known_error": "In 25 pure metals the vacancy's energy was 0.3 eV from the measured one on average and up to 1.1 eV off, and five vacancies other than O's in compounds with a gap were 0.2 to 1.1 eV too low; no alloy or metallic compound was checked, and of magnetic compounds only two oxides, whose O vacancies were 0.3 and 0.9 eV too high."}, "notes": ["It is in a supercell of 72 atoms that repeats every 11.4 Å.", "In the compound the chemical potential of Ca is at most its element's, and wherever it is lower, the vacancy costs less by as much.", "This functional tends to spread holes that may really be localised, with a distortion and a deep level, and no starting structure was made to localise a single one.", "Only the neutral defect was calculated, though in a crystal with a gap a charged one may cost less.", "An element's sites are numbered in the order in which the structure lists them."], "caution": "Some of these results are doubtful; see the notes after them.", "structure": {"cell": {"a": 7.638, "c": 5.724}, "sites": [["Ca", "3f", 0.3083, 0, 0], ["Ca", "3g", 0.6428, 0, 0.5], ["P", "2e", 0, 0, 0.3042], ["P", "4h", "1/3", "2/3", 0.2007]], "relaxed_in": "r²SCAN", "starting_structure": "a calculated one from the Materials Project"}, "values": {"formation_energy_with_its_atom_put_in_its_element_eV": 4.1, "the_same_with_no_atom_moved_eV": 4.41, "element_as": "fcc Ca (space group Fm-3m)", "change_of_net_moment_muB": 0.0}, "ground_state": {"method": "r²SCAN", "program": "dft", "energy_above_hull_meV_per_atom": 0, "magnetic_order": "none"}, "notes_on_the_results": {"notes": ["Of the sites that DFT relaxed, the cheapest is Ca2.", "Relaxing moves the nearest atoms: 6 P by 0.09 Å outwards.", "The crystal's gap in r²SCAN is 0.61 eV, and the vacancy leaves 2.0 holes in the valence band or near it. Electrons or holes crowd the band of so small a cell, and an estimate of that, 0.28 eV, has been taken off the energy. Even so, the vacancy's energy can lie 0.5 eV from a lone one's.", "A learned potential (PET-OMat) gave DFT its first guesses, and found no other low minimum by pushing the atoms around this vacancy. Six further starting structures for DFT had a new bond between two of the vacancy's anions. Those gave no clearly lower form. Also relaxed: Ca1, 0.01 eV higher, but 0.06 eV lower without our estimates for crowded bands (its largest move is Ca's 0.10 Å).", "The remaining notes are on the crystal's structure and ground state.", "At its size, the gap in r²SCAN is typically 20 to 40% too narrow, by our tests, and can be under half the real one."]}, "run_times": {"this_property": ["The learned potential PET-OMat, relaxations of a supercell with a vacancy (71 atoms, 2 defect positions): 44 s on 16 vCPUs (AMD EPYC).", "r²SCAN relaxation in a fixed cell, 13 runs (2×2×2 k-mesh): from 19 s (71 atoms, 4 steps) to 1.9 min (71 atoms, spin-polarised, 5 steps) on 16 vCPUs (AMD EPYC), summing to 12 min.", "r²SCAN single point, 20 runs (71 atoms): from 21 s (2×2×2 k-mesh) to 89 s (36 k-points) on 16 vCPUs (AMD EPYC), summing to 17 min.", "r²SCAN single point, 2 runs (12 atoms): 18 s (48 k-points) and 31 s (216 k-points) on 4 vCPUs (Intel Xeon).", "Together these used 8.0 vCPU-hours.", "Its runs, timed or not, include those on the perfect crystal, but not any shared ones behind its element's energy."]}}